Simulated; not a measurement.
{"formula": "CsLiCl2", "space_group": "P4/nmm", "property": "orbital make-up of the electronic states", "method": {"name": "r²SCAN+rVV10, with Löwdin's projections of the states", "program": "our DFT code", "known_error": "In our tests on 61 crystals, our DFT code and VASP agreed within 0.05 eV on a centre and 1 point on a share nine times in ten, but another choice of orbitals often changes a share by 10 to 60% of itself, and typically moves a centre by 0.1 eV, or by 0.3 for an early metal's d and 0.7 for a metal's p."}, "notes": ["Our DFT code projects the states on free atoms' orbitals, made orthogonal by Löwdin's method, and our own script averages over energy, so counts and shares are approximate.", "A shell's centre is the mean energy of the middle 80% of its filled states, over all its element's atoms, and its marks are the means around their 10% and 90% points. Its count includes its share of the bonds, so a formally empty shell has one too.", "Energies are from the valence-band top, and states are counted down to −17 eV. A shell may have gaps between its marks, so its centre is a mean and needn't be a level. Weight in a distant band can pull a mark far out, and the centre too.", "The shares of the highest filled and the lowest empty state are means over any states that are degenerate with them. Those within 0.3 eV can differ, since a flatter band nearby can outweigh that state.", "The empty d shell of Cs isn't projected on, so the other atoms' shares take in part of that weight.", "These states are calculated without spin–orbit coupling, which would split Cs 5p.", "The remaining notes are on the crystal's structure and ground state.", "The gap of a halide in r²SCAN+rVV10 is typically 25 to 35% too narrow, by our tests."], "caution": "Some of these results are doubtful; see the notes after them.", "structure": {"origin_choice": 2, "cell": {"a": 4.866, "c": 9.348}, "sites": [["Cs", "2c", 0.25, 0.25, 0.3018], ["Li", "2c", 0.25, 0.25, 0.919], ["Cl", "2a", 0.75, 0.25, 0], ["Cl", "2c", 0.25, 0.25, 0.6695]], "relaxed_in": "r²SCAN+rVV10", "starting_structure": "a calculated one from the Materials Project"}, "values": {"filled_shells": {"Cs 5p": {"electrons_per_atom": 6.0, "centre_eV": -5.94, "lower_mark_eV": -6.1, "upper_mark_eV": -5.6}, "Cl 3p": {"electrons_per_atom": 5.8, "centre_eV": -0.93, "lower_mark_eV": -2.1, "upper_mark_eV": -0.3}}, "shares_within_0.3_eV_of_the_valence_band_top_percent": {"Cl 3p": 98, "the rest": 2}, "shares_within_0.3_eV_of_the_conduction_band_bottom_percent": {"Cl 3p": 1, "the rest": 99}, "shares_of_the_highest_filled_state_percent": {"Cl 3p": 100}, "shares_of_the_lowest_empty_state_percent": {"the rest": 100}}, "ground_state": {"method": "r²SCAN+rVV10", "program": "our DFT code", "energy_above_hull_meV_per_atom": 3, "magnetic_order": "none"}, "notes_on_the_results": {"notes": ["The highest energy at which Cs 5p holds most of the states is −5.76 eV, and the next band begins 3.15 eV above that.", "The rest of the states lies in shells that aren't named, such as most elements' outer s, or in no orbital, as between the atoms. At the conduction-band bottom it is so large that the named shells are a poor description. Most metals' empty p shells aren't projected on, so their neighbours' counts and shares take in part of that weight."]}, "run_times": {"this_property": ["Our DFT code, r²SCAN+rVV10 single point with density of states (8 atoms, 75 k-points, 864-point k-mesh for the density of states): 9 s on 16 vCPUs (AMD EPYC)."]}}